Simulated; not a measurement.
{"formula": "CaPb5Br12", "space_group": "C2/m", "property": "phonon spectrum", "method": {"name": "harmonic phonons by finite displacements in r²SCAN+rVV10", "program": "Our DFT code for the forces and phonopy 4.13 for the dynamical matrices, with our own scripts for the force constants, their interpolation and the sums", "known_error": "In our tests of r²SCAN, 11 of 136 crystals with a measured structure had an imaginary mode, and in 7 crystals whose lowest mode was at 20i to 73i cm⁻¹, VASP's lay within 9 cm⁻¹ of it. Those tests had phonopy's usual interpolation, and not this one, which hasn't been tested against measurement. It's least sure for the softest sound waves, which it can make too stiff or too soft, above all in layers, chains or molecules."}, "notes": ["The force constants are from frozen waves at 6 distinct wavevectors, on a superlattice that is at least 15 Å across.", "The LO–TO splitting is from Born charges and ε∞ found by perturbation theory in our DFT code with r²SCAN.", "The optical frequencies at Γ are without the shift of the longitudinal modes.", "The zone's boundary is listed only where a wave doubles the cell.", "A negative frequency is an imaginary one.", "Wavevectors q are in the reciprocal axes of the conventional cell. After ≡ comes the shortest equivalent one.", "The vibrations are calculated without spin–orbit coupling, which can shift them with such heavy atoms.", "The remaining notes are on the crystal's structure and ground state.", "Without spin–orbit coupling, the gap in r²SCAN+rVV10 of a halide of Tl or Pb is typically about 10% too narrow.", "With spin–orbit coupling a gap in r²SCAN+rVV10 is usually too narrow, so it needn't be nearer the real one than the gap without."], "caution": "Some of these results are doubtful; see the notes after them.", "values": {"has_imaginary_modes": true, "most_imaginary_frequency_cm-1": -18, "most_imaginary_at": "Γ", "highest_frequency_cm-1": 212, "optical_frequencies_at_gamma_cm-1": [-18, 10, 10, 19, 19, 26, 37, 53, 53, 54, 54, 58, 58, 61, 61, 62, 69, 69, 73, 73, 84, 85, 86, 86, 88, 88, 89, 89, 99, 99, 102, 102, 105, 105, 111, 112, 112, 113, 113, 114, 116, 116, 117, 117, 119, 121, 125, 140, 191, 197, 198], "highest_longitudinal_frequency_at_gamma_cm-1": 209, "frequencies_at_zone_boundary_cm-1": {"q = (0, 0, 1/2)": [-18, 10, 10, 13, 13, 14, 14, 21, 22, 33, 53, 53, 54, 54, 58, 58, 61, 61, 62, 69, 70, 72, 72, 84, 84, 86, 86, 88, 88, 89, 89, 100, 100, 101, 101, 105, 105, 111, 112, 113, 113, 114, 114, 117, 117, 118, 119, 119, 122, 123, 148, 197, 197, 198], "q = (1, 0, 0) ≡ (0, 1, 0)": [4, 10, 17, 20, 21, 30, 32, 32, 35, 36, 39, 41, 44, 44, 50, 58, 62, 64, 67, 68, 69, 71, 72, 82, 84, 85, 88, 88, 93, 93, 94, 96, 99, 101, 103, 107, 107, 110, 112, 113, 117, 118, 120, 121, 122, 122, 123, 125, 128, 130, 138, 187, 200, 212], "q = (1/2, 1/2, 0)": [7, 13, 19, 19, 20, 31, 32, 33, 35, 36, 39, 41, 44, 45, 50, 58, 62, 64, 67, 67, 69, 70, 72, 82, 83, 85, 87, 88, 93, 94, 96, 96, 97, 103, 103, 106, 108, 109, 112, 113, 117, 118, 120, 121, 121, 121, 123, 127, 128, 130, 138, 187, 200, 212], "q = (1/2, 1/2, 1/2)": [11, 12, 17, 19, 20, 32, 32, 32, 35, 35, 39, 40, 44, 46, 49, 58, 62, 64, 68, 68, 69, 70, 72, 82, 84, 85, 87, 87, 93, 94, 95, 96, 99, 101, 103, 107, 107, 110, 111, 113, 118, 118, 120, 120, 121, 121, 122, 128, 130, 130, 136, 187, 200, 212], "q = (1, 0, 1/2) ≡ (0, 1, 1/2)": [14, 15, 17, 18, 19, 32, 32, 33, 34, 35, 39, 40, 45, 47, 49, 58, 62, 65, 67, 68, 69, 69, 71, 82, 83, 85, 86, 87, 94, 95, 96, 96, 96, 103, 103, 106, 108, 109, 111, 113, 119, 119, 119, 120, 120, 121, 121, 128, 130, 132, 134, 187, 200, 211]}, "dispersion_cm-1": {"(ζ, 0, 0)": {"ζ = 0": [-18, 0, 0, 0, 10, 10, 19, 19, 26, 37, 53, 53, 54, 54, 58, 58, 61, 61, 62, 69, 73, 73, 82, 84, 86, 86, 88, 88, 89, 89, 99, 99, 103, 103, 103, 105, 111, 111, 112, 113, 113, 114, 116, 116, 117, 117, 119, 121, 125, 135, 142, 191, 197, 209], "ζ = 1/2*": [-10, 11, 20, 23, 23, 25, 31, 33, 34, 36, 39, 42, 45, 51, 53, 55, 65, 68, 69, 71, 75, 75, 75, 76, 80, 80, 86, 91, 92, 93, 94, 96, 98, 100, 105, 105, 107, 111, 112, 113, 114, 118, 118, 120, 120, 121, 122, 127, 130, 132, 136, 187, 203, 209], "ζ = 1": [4, 10, 17, 20, 21, 30, 32, 32, 35, 36, 39, 41, 44, 44, 50, 58, 62, 64, 67, 68, 69, 71, 72, 82, 84, 85, 88, 88, 93, 93, 94, 96, 99, 101, 103, 107, 107, 110, 112, 113, 117, 118, 120, 121, 122, 122, 123, 125, 128, 130, 138, 187, 200, 212]}, "(0, ζ, 0)": {"ζ = 0": [-18, 0, 0, 0, 10, 10, 19, 19, 26, 37, 53, 53, 54, 54, 58, 58, 61, 61, 62, 69, 73, 73, 82, 85, 86, 86, 88, 88, 89, 89, 99, 99, 102, 102, 102, 105, 111, 112, 112, 113, 113, 114, 116, 117, 117, 117, 119, 121, 125, 137, 140, 191, 198, 209], "ζ = 1/2*": [-14, 13, 15, 16, 18, 24, 26, 30, 34, 36, 42, 45, 49, 52, 53, 57, 62, 64, 67, 72, 73, 75, 76, 79, 83, 84, 89, 91, 92, 94, 96, 96, 97, 101, 104, 104, 108, 109, 110, 114, 115, 116, 118, 119, 121, 121, 122, 124, 124, 135, 138, 189, 199, 210], "ζ = 1": [4, 10, 17, 20, 21, 30, 32, 32, 35, 36, 39, 41, 44, 44, 50, 58, 62, 64, 67, 68, 69, 71, 72, 82, 84, 85, 88, 88, 93, 93, 94, 96, 99, 101, 103, 107, 107, 110, 112, 113, 117, 118, 120, 121, 122, 122, 123, 125, 128, 130, 138, 187, 200, 212]}, "(0, 0, ζ)": {"ζ = 0": [-18, 0, 0, 0, 10, 10, 19, 19, 26, 37, 53, 53, 54, 54, 58, 58, 61, 61, 62, 69, 69, 73, 73, 84, 85, 86, 86, 88, 88, 89, 89, 99, 99, 103, 103, 105, 105, 111, 112, 113, 113, 114, 114, 116, 117, 117, 119, 121, 121, 125, 148, 197, 197, 198], "ζ = 1/4*": [-18, 8, 8, 10, 10, 12, 18, 18, 26, 35, 53, 53, 54, 54, 58, 58, 61, 61, 62, 69, 69, 73, 73, 84, 84, 86, 86, 88, 88, 89, 89, 99, 99, 102, 102, 105, 105, 111, 112, 113, 113, 113, 114, 116, 117, 117, 119, 120, 122, 124, 148, 197, 197, 198], "ζ = 1/2": [-18, 10, 10, 13, 13, 14, 14, 21, 22, 33, 53, 53, 54, 54, 58, 58, 61, 61, 62, 69, 70, 72, 72, 84, 84, 86, 86, 88, 88, 89, 89, 100, 100, 101, 101, 105, 105, 111, 112, 113, 113, 114, 114, 117, 117, 118, 119, 119, 122, 123, 148, 197, 197, 198]}}, "density_of_states": {"bin_width_cm-1": 20, "percent_of_modes": [6, 12, 10, 14, 18, 21, 12, 0, 0, 3, 3], "percent_imaginary": 1.2}, "mean_frequency_cm-1": null, "zero_point_energy_meV_per_atom": null, "vibrational_entropy_J_per_K_mol_atoms": null, "isochoric_heat_capacity_J_per_K_mol_atoms": null}, "structure": {"cell": {"a": 7.597, "b": 13.159, "c": 12.726, "beta": 101.48}, "sites": [["Ca", "2a", 0, 0, 0], ["Pb", "2d", 0, 0.5, 0.5], ["Pb", "4g", 0, 0.3333, 0], ["Pb", "4h", 0, 0.1672, 0.5], ["Br", "4i", 0.1217, 0, 0.3668], ["Br", "4i", 0.2767, 0, 0.872], ["Br", "8j", 0.2024, 0.1597, 0.1281], ["Br", "8j", 0.1218, 0.3336, 0.3646]], "relaxed_in": "r²SCAN+rVV10", "starting_structure": "a calculated one from the Alexandria database"}, "ground_state": {"method": "r²SCAN+rVV10", "program": "our DFT code", "energy_above_hull_meV_per_atom": 33, "magnetic_order": "none"}, "notes_on_the_results": {"notes": ["For the interpolation, each force constant, apart from the dipoles' part, which is summed by Ewald's method, is shared among its pair's periodic images, with weights that fall as the seventh power of their distance, and the shares are then adjusted to meet Born and Huang's conditions of rotational invariance and zero stress. That leaves the modes at the superlattice's own wavevectors as they were calculated.", "There are imaginary modes at 2 of the 6 wavevectors that were calculated. The lowest calculated mode is 18i cm⁻¹ at Γ. It has 58% of its kinetic energy on Br and 42% on Pb. So the crystal would probably distort at 0 K, unless zero-point motion prevents it. Heat can make such a structure stable, which harmonic phonons can't show.", "The sums over the modes don't count as values, since they need every mode to be real. With every imaginary mode, which is 1.2% of all, taken as a real one of the same size, the sums over the zone give a mean frequency of 85 cm⁻¹, a zero-point energy of 15.9 meV per atom, and at 298 K an entropy of 52.1 and a heat capacity of 24.5 J/(K·mol of atoms). The lowest gap in the spectrum runs from 148 to 187 cm⁻¹.", "The dispersion's lines are in the reciprocal axes of the conventional cell, and run from Γ up to the wave that doubles the primitive cell. A point with * is interpolated, which is least sure for the lowest branches, and can make a real mode imaginary, or an imaginary one real. At ζ = 0 the longitudinal modes have their shift for that direction."]}, "run_times": {"this_property": ["Our DFT code, r²SCAN+rVV10 single point (18 atoms, 24 k-points): 28 s on 4 vCPUs (Intel Xeon).", "Our DFT code, r²SCAN+rVV10 single point, 142 runs: from 8 s (18 atoms, 24 k-points) to 48 s (36 atoms, 12 k-points) on 16 vCPUs (Intel Xeon), summing to 53 min.", "Our DFT code, r²SCAN DFPT permittivity and Born charges with their ground state (18 atoms, 18 k-points, further k-points of its own for the field's response): 71 s on 16 vCPUs (Intel Xeon).", "phonopy, phonon spectrum and thermal properties from given force constants (18 atoms): 4 s on 4 vCPUs (AMD EPYC).", "phonopy, phonon spectrum and thermal properties from given force constants (18 atoms): 22 s on 1 vCPU (Intel Xeon).", "phonopy, phonon density of states from given force constants (18 atoms): 6 s on 1 vCPU (Intel Xeon).", "phonopy, phonon dispersion from given force constants (18 atoms): 1 s on 1 vCPU (Intel Xeon).", "Together these used 15 vCPU-hours."]}}